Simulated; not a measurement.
{"formula": "LiHCl2", "space_group": "Cm", "property": "Bader charges", "method": {"name": "r²SCAN+rVV10, with Bader's analysis of the density", "program": "our DFT code", "known_error": "In our tests on over 100 crystals, our DFT code's and VASP's mean charges of an element differed by 0.01 e in the median, and by about 0.3 e at most, in perchlorates, where our DFT code's match a calculation with all the electrons."}, "notes": ["Sites are numbered by element in the order of the structure's list, and are given only where an element's atoms differ by 0.05 e or more.", "A Bader charge is not an oxidation state: in a salt it's usually smaller, and in an alloy it also counts how the atoms share the space.", "Our own script averages the atoms' charges, and gives any maximum of the density on a bond between two like atoms of a non-metal or metalloid to those atoms.", "The remaining notes are on the crystal's structure and ground state.", "The gap of a halide in r²SCAN+rVV10 is typically 25 to 35% too narrow, by our tests."], "values": {"mean_charges_e": {"Li": 0.9, "H": 0.39, "Cl": -0.64}, "charges_of_unlike_sites_e": {"Cl1": -0.84, "Cl2": -0.45}, "mean_basin_volumes_Å3": {"Li": 3.7, "H": 3.5, "Cl": 34.5}}, "structure": {"cell": {"a": 6.631, "b": 3.895, "c": 6.775, "beta": 119.38}, "sites": [["Li", "2a", 0, 0, 0], ["H", "2a", 0.255, 0, 0.5591], ["Cl", "2a", 0.2802, 0, 0.8828], ["Cl", "2a", 0.3102, 0, 0.3965]], "relaxed_in": "r²SCAN+rVV10", "starting_structure": "a calculated one from the Alexandria database"}, "ground_state": {"method": "r²SCAN+rVV10", "program": "our DFT code", "energy_above_hull_meV_per_atom": 38, "magnetic_order": "none"}, "run_times": {"this_property": ["Our DFT code, r²SCAN+rVV10 single point with Bader charges (4 atoms, 600 k-points): 18 s on 4 vCPUs (Intel Xeon)."]}}